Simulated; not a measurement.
{"formula": "ZnNi2F6", "space_group": "P4_2/mnm", "property": "altermagnetism and spin splitting", "method": {"name": "r²SCAN+U (U = 2.4 eV on Ni)", "program": "dft", "known_error": "Its classing of a given order agreed with a second analysis for all 137 antiferromagnets in our tests, so it is as sure as the calculated order and structure."}, "notes": ["The remaining notes are on the crystal's structure and ground state.", "In our tests on five chlorides and bromides, the gap in r²SCAN with a U was up to 1.5 eV too narrow. We have tested no fluoride, whose gap may be several eV too narrow.", "r²SCAN+U can choose the wrong magnetic order, or give one to a crystal that really has none."], "values": {"is_altermagnet": false, "largest_spin_moment_within_a_sphere_μB": 1.75, "best_other_order_less_best_altermagnet_meV_per_magnetic_atom": -0.9}, "structure": {"cell": {"a": 4.675, "c": 9.289}, "sites": [["Zn", "2a", 0, 0, 0], ["Ni", "4e", 0, 0, 0.3332], ["F", "4f", 0.305, 0.305, 0], ["F", "8j", 0.3027, 0.3027, 0.3322]], "relaxed_in": "r²SCAN+U (U = 2.4 eV on Ni)", "starting_structure": "a calculated one from the Alexandria database"}, "ground_state": {"method": "r²SCAN+U", "program": "dft", "energy_above_hull_meV_per_atom": 1, "magnetic_order": "antiferromagnetic"}, "notes_on_the_results": {"notes": ["In the calculated order, spins are opposed in all of the Ni–Ni pairs at 3.10 Å and in all at 3.65 Å. The real crystal's pattern can be another.", "It isn't an altermagnet, since an inversion takes one spin's atoms to the other's, which makes the two spins' bands the same at every k-point. Of the orders that were searched, the best altermagnet lies 0.9 meV per Ni higher. That compares the best order of each sort on the structure and k-points of the search's rougher runs, and so leaves out what each gains by relaxing."]}}